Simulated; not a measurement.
{"subject": "Segregation of N as an interstitial to the coincidence interface of B20 CoSi(001) with bcc Ta(110)", "series": ["Guests as interstitials at the coincidence interface of B20 CoSi(001) with bcc Ta(110), in which the guest changes", "N as an interstitial at the interfaces of CoSi (B20), in which the other material or the faces that meet changes"], "method": "Plane-wave PAW r²SCAN, at a cutoff of 510 eV, with no spin–orbit coupling, zero-point energy or entropy. The periodic cell has 204 sites and one guest for every 1.15 nm² of the interface, 8.8 Å from its images. Its size is fixed, and its second interface, whose atoms are held, is 13.6 Å away across the CoSi. The learned potential PET-MAD proposed forms at the interface from 66 starts. r²SCAN relaxed 7 of those forms, mostly the likeliest to be lowest. The perfect crystal, in a cell of 128 sites, was searched likewise. The potential also started the guest on the host's sites, with that atom pushed into a hole or onto the face, and in further holes. Forms that DFT found lower from those are included. Throughout, the perfect crystal included, the guest is an added atom. It may prefer another sort of site, which isn't compared here. A guest beside a vacancy wasn't tried, and a large one may lie lower there. Nor was it tried on the sites of the Ta or inside that, where it may lie lower. Relaxations ran to 0.015 eV/Å, looser than the program's default, on 3 k-points with a Gaussian smearing of 0.25 eV. Each energy is a single point on 22 k-points, at a smearing of 0.15 eV, with a search for lower electronic states, extrapolated to no smearing. In those the program solves a few k-points and interpolates to the rest, which isn't its default, and the search's trials take a coarser mesh. The other cells' meshes are about as dense. The other methods are such single points on r²SCAN's lowest structures, scaled to their own volume of CoSi: PBEsol (480 eV, lengths × 1.0007) and RPBE (480 eV, lengths × 1.0174). Neighbours are an element's atoms up to 1.25 times as far as its nearest. A segregation energy is a form's energy less that of the guest's lowest form in the perfect crystal, so a negative one means that the interface binds it. Whether the guest would dissolve or precipitate isn't tested.", "known_errors": "In our tests on 6 cases at interfaces, twice the area moved the lowest segregation energy by 0.04 eV on average (8% of the mean size, and at most 0.11 eV), and the change in the work of separation by 0.07 eV on average (8% of the mean size, and at most 0.18 eV). Harder searches on other potentials found a form over 0.05 eV lower, in the bulk or at the interface, in none of 20 random cases, and on the faces in 4 of 20. None of those tests had a compound wire or SiO2. An added guest in a conducting compound has many forms. ", "lab_check": "Too few measurements could be compared to pass or fail our segregation energies at interfaces. Against the only one, a loosely measured enthalpy at Al's interface with Al₂O₃, r²SCAN bound the guest too weakly, by 57% of the measured size.", "clean_interface": {"method": "r²SCAN", "surface_cells_of_wire_and_partner": [6, 15], "angle_between_their_shortest_lattice_vectors_deg": 1.0, "wire_strain_percent": 0, "partner_principal_strains_percent": [2.7, -3.2], "wire_thickness_A": 13.6, "partner_thickness_A": 9.3, "wire_atoms_in_a_full_layer": 24, "wire_atoms_added_at_the_interface": 0, "wires_outer_layers": [{"atoms": 24, "spacing_from_the_partners_first_layer_A": 2.4}], "pairs_across_the_interface": {"Co-Ta": {"shortest_A": 2.35, "within_3.55_A": {"pairs_per_nm2": 30.4, "mean_A": 2.98}}, "Si-Ta": {"shortest_A": 2.47, "within_3.37_A": {"pairs_per_nm2": 27.8, "mean_A": 2.87}}}, "work_of_separation_J_m2": 3.81, "work_of_parting_one_layer_within_the_wire_J_m2": 3.12, "doubts": ["Some of these results are doubtful; see the notes after them."], "found_by": "learned potentials' searches over translations and the number of the wire's formula units, with the lowest forms relaxed in r²SCAN. The orientation and termination were chosen, and the interface was kept sharp.", "notes_on_the_results": {"doubts": ["It has an electronic state 0.09 eV a cell below the one in which it was relaxed."]}}, "doubts": ["Some of these results are doubtful; see the notes after them."], "in_the_perfect_crystal": [{"form": "interstitial", "r²SCAN": {"nearest_site_of_the_clean_cell_A": 1.31, "guest_to_neighbours_A": {"Si": [1.69, 1.7], "Co": [1.8, 1.98, 2.07]}, "guest_Voronoi_volume_A3": 7.5, "largest_move_of_the_host_A": 0.4, "guest_Bader_charge_e": -2.02}}], "at_the_interface": [{"form": "interstitial, 1.3 Å from the plane, towards the Ta", "such_places_per_nm2": 0.87, "r²SCAN": {"nearest_site_of_the_clean_cell_A": 1.51, "guest_to_neighbours_A": {"Ta": [2.03, 2.03, 2.1, 2.12, 2.15]}, "guest_Voronoi_volume_A3": 10.8, "largest_move_of_the_host_A": 0.54, "guest_Bader_charge_e": -1.75, "segregation_energy_eV": -5.34}}, {"form": "interstitial, 1.2 Å from the plane, towards the Ta", "such_places_per_nm2": 0.87, "r²SCAN": {"nearest_site_of_the_clean_cell_A": 1.71, "guest_to_neighbours_A": {"Ta": [1.99, 2.02, 2.09, 2.18, 2.26]}, "guest_Voronoi_volume_A3": 10.9, "largest_move_of_the_host_A": 0.3, "guest_Bader_charge_e": -1.73, "segregation_energy_eV": -5.22}}, {"form": "interstitial, 1.1 Å from the plane, towards the Ta", "such_places_per_nm2": 0.87, "r²SCAN": {"nearest_site_of_the_clean_cell_A": 1.69, "guest_to_neighbours_A": {"Ta": [2.03, 2.04, 2.18, 2.22, 2.24], "Co": [2.08]}, "guest_Voronoi_volume_A3": 9.8, "largest_move_of_the_host_A": 0.34, "guest_Bader_charge_e": -1.73, "segregation_energy_eV": -5.02}}, {"form": "interstitial, 1.2 Å from the plane, towards the Ta", "such_places_per_nm2": 0.87, "r²SCAN": {"nearest_site_of_the_clean_cell_A": 1.64, "guest_to_neighbours_A": {"Ta": [2.0, 2.01, 2.09, 2.2, 2.26], "Co": [2.7]}, "guest_Voronoi_volume_A3": 10.7, "largest_move_of_the_host_A": 0.36, "guest_Bader_charge_e": -1.73, "segregation_energy_eV": -4.93}}, {"form": "interstitial, 1.3 Å from the plane, towards the Ta", "such_places_per_nm2": 0.87, "r²SCAN": {"nearest_site_of_the_clean_cell_A": 1.68, "guest_to_neighbours_A": {"Ta": [1.98, 2.02, 2.04, 2.27, 2.29]}, "guest_Voronoi_volume_A3": 10.8, "largest_move_of_the_host_A": 0.3, "guest_Bader_charge_e": -1.69, "segregation_energy_eV": -4.84}}, {"form": "interstitial, 1.2 Å from the plane, towards the Ta", "such_places_per_nm2": 0.87, "r²SCAN": {"nearest_site_of_the_clean_cell_A": 1.8, "guest_to_neighbours_A": {"Ta": [2.04, 2.06, 2.08, 2.16, 2.16], "Co": [2.71]}, "guest_Voronoi_volume_A3": 10.4, "largest_move_of_the_host_A": 0.28, "guest_Bader_charge_e": -1.72, "segregation_energy_eV": -4.84}}], "lowest_form": {"segregation_energy_eV": {"r²SCAN": -5.34, "PBEsol": -5.31, "RPBE": -5.0}, "agreement": "The methods agree on the sign. In r²SCAN, PBEsol and RPBE the interface binds the guest. They span 0.34 eV, or 6% of the largest."}, "cohesion": {"method": "The cell is parted between its two materials by 13 Å of vacuum, with a dipole correction, and relaxed. The change in the work of separation is the guest's energy on the faces less that in its lowest form at the interface (Rice and Wang's measure), so a positive one strengthens it and a negative one embrittles it. This is ideal brittle parting, with no plasticity, and it matters only as far as the guest gathers there. r²SCAN relaxed 5 of the potential's forms on the faces. The two materials stay joined at the cell's second interface.", "lab_check": "This sort missed its lab check, of the sign of a guest's effect on adhesion. With the guest in the lowest form that counted on either face, r²SCAN (in some cases r²SCAN+rVV10) had the right sign in 12 of 13 cases where it lowers a measured adhesion, and in 6 of 11 where it raises one (3 of 11 before we found values on oxides' faces unsound, and stopped counting them). With the guest kept on the wire's face those were 9 of 13 and 9 of 11. Most of the measurements are loose, and a bare face can be far more reactive than a real one.", "doubts": ["Some of these results are doubtful; see the notes after them."], "with_the_guest_on_the_face_of_the_wire": {"form": "added, 0.6 Å beyond the outermost plane of the face of CoSi", "r²SCAN": {"guest_to_neighbours_A": {"Si": [1.71, 1.76], "Co": [2.05, 2.33]}, "largest_move_of_the_host_A": 0.28, "guest_Bader_charge_e": -2.04, "change_in_work_function_eV": 0.11, "segregation_energy_eV": -3.16}, "change_in_work_of_separation_eV_per_guest": {"r²SCAN": 2.18, "PBEsol": 2.5, "RPBE": 2.19}, "at_this_coverage": {"r²SCAN": {"J_m2": 0.3, "percent_of_the_clean_work": 8.0}}, "agreement": "The methods agree on the sign. In r²SCAN, PBEsol and RPBE it raises the work of this parting, which isn't the easiest. They span 0.32 eV, or 13% of the largest."}, "with_the_guest_on_the_face_of_the_other_material": {"form": "added, 0.3 Å beyond the outermost plane of the face of Ta", "r²SCAN": {"guest_to_neighbours_A": {"Ta": [2.03, 2.03, 2.22, 2.22, 2.44]}, "largest_move_of_the_host_A": 0.35, "guest_Bader_charge_e": -1.73, "change_in_work_function_eV": -0.08, "segregation_energy_eV": -6.31}, "change_in_work_of_separation_eV_per_guest": {"r²SCAN": -0.97, "PBEsol": -0.75, "RPBE": -0.88}, "at_this_coverage": {"r²SCAN": {"J_m2": -0.13, "percent_of_the_clean_work": -3.5}}, "agreement": "The methods agree on the sign. In r²SCAN, PBEsol and RPBE it lowers the work of separation of the interface. They span 0.22 eV, or 23% of the largest."}, "notes_on_the_results": {"doubts": ["In r²SCAN and RPBE, on the faces, the cell without the guest is magnetic, which may be an artefact.", "The clean CoSi parts more easily within itself, so this isn't where the joint would break, and its own atoms may also gain by staying on the other face."]}}, "structure": {"about": "The lowest form at the interface, relaxed in r²SCAN, in Å, from the guest outwards. The interface is normal to z.", "cell": [[8.764, 0.0, 0.0], [-4.382, 13.147, 0.0], [-0.828, -0.681, 22.894]], "atoms": "N 0.00 0.00 0.00; Ta -1.27 -1.56 -0.25; Ta 1.17 1.65 -0.20; Ta 1.67 -1.27 -0.10; Ta -0.09 0.02 2.12; Ta -1.72 1.26 -0.26; Si 0.25 -0.78 -3.01; Co -1.96 -0.71 -2.41; Si 1.60 1.26 -2.61; Co 2.53 -0.74 -2.32; Ta 0.77 -2.65 2.19; Ta -0.93 2.70 2.07; Co -0.63 1.35 -3.22; Ta 2.90 0.07 2.08; Ta -3.00 -0.01 2.03; Ta -0.18 -3.95 -0.38; Si 1.55 -2.92 -2.25; Ta 2.02 2.71 2.13; Si -2.89 1.36 -2.47; Ta -2.17 -2.62 2.21; Ta 0.07 4.07 -0.42; Ta 3.92 1.38 -0.53; Co -0.60 -2.99 -3.14; Si -2.67 -2.89 -2.28; Co -1.83 3.44 -2.35; Co 2.36 3.32 -2.36; Si 0.25 3.54 -3.14; Ta 0.99 1.34 4.44; Ta 2.73 -3.94 -0.15; Ta -1.10 -1.30 4.50; Ta 4.69 -1.33 -0.40; Ta -2.85 4.03 -0.20; Si -1.94 0.09 -4.57; Ta 3.69 -2.58 2.14; Ta 1.81 -1.32 4.47; Ta -1.97 1.29 4.41; Ta -3.84 2.61 2.04; Co 1.60 -2.09 -4.41; Co 3.77 1.37 -3.32; Si 2.47 0.04 -4.60; Co 1.57 2.30 -4.59; Co 0.31 0.12 -5.39; Si 4.63 -0.76 -3.10; Co -2.80 -2.10 -4.44; Co 3.80 -3.06 -2.93; Si -0.56 -2.13 -5.28; Ta -1.21 -5.20 2.19; Ta 1.08 5.30 2.10; Co -2.83 2.34 -4.51; Si -0.59 2.26 -5.35; Ta 1.67 -5.23 2.18; Co -1.83 -5.20 -2.19; Ta 0.11 3.98 4.40; Ta -0.20 -3.89 4.54; Si 0.24 -5.20 -2.96; Ta -1.82 5.31 2.10; Si -4.15 3.52 -2.73; Ta -4.02 -1.27 4.47; Co 2.36 -5.23 -2.25; Si 1.53 5.58 -2.25; Ta 0.61 -6.44 -0.23; Si -1.94 -4.34 -4.41; Co -0.60 5.71 -3.12; Ta -2.88 3.93 4.35; Ta 2.69 -3.95 4.54; Si -1.94 4.44 -4.51; Si 2.47 -4.33 -4.39; Si -2.69 5.65 -2.30; Ta -4.87 1.34 4.38; Ta -3.16 -3.92 4.49; Ta 0.00 0.11 6.75; Si 2.47 4.43 -4.46; Co -4.07 0.11 -5.41; Ta 5.52 -3.97 -0.09; Co 0.32 -4.28 -5.29; Si 3.81 -2.17 -5.23; Co -1.88 -0.81 -6.65; Si 3.83 2.30 -5.38; Co 0.31 4.51 -5.36; Ta -5.68 4.12 -0.25; Si 1.62 1.44 -6.74; Co 2.50 -0.84 -6.65; Ta -0.96 2.68 6.62; Ta 2.83 0.06 6.67; Ta 4.56 -5.23 2.19; Ta -4.71 5.29 2.12; Si -2.77 1.45 -6.72; Si 1.63 -2.98 -6.63; Si 4.67 -5.21 -2.57; Ta 3.56 -6.56 -0.29; Ta -2.98 -0.02 6.91; Si 0.25 -0.75 -7.49; Ta -2.13 -2.66 6.77; Ta 0.76 -2.59 7.08; Ta 1.91 2.73 6.81; Co -0.62 1.41 -7.57; Si -2.76 -2.97 -6.64; Co -1.89 3.60 -6.66; Ta 0.66 -6.53 4.49; Co 2.49 3.61 -6.67; Co -0.61 -3.02 -7.50; Co 1.57 6.68 -4.32; Co -5.02 5.65 -2.94; Co -4.09 4.52 -5.36; Ta 3.81 -2.61 6.79; Ta -5.76 3.94 4.42; Ta -3.89 2.56 6.83; Co 4.70 -4.27 -5.29; Ta -2.29 -6.59 4.46; Si 0.26 3.66 -7.52; Co -2.82 6.65 -4.39; Si -0.55 6.66 -5.22; Co 3.77 1.41 -7.58; Co -1.88 -5.21 -6.56; Ta -1.91 5.19 6.61; Ta -1.28 -5.35 6.71; Ta 3.56 -6.56 4.43; Co 2.50 -5.19 -6.57; Ta 1.12 5.27 6.93; Si 4.64 -0.76 -7.50; Co 3.77 -3.01 -7.50; Ta 1.70 -5.30 7.01; Co -0.69 -0.70 8.91; Si 1.63 5.83 -6.65; Si -1.53 1.49 8.78; Si 0.26 -5.16 -7.44; Si -1.95 0.08 -8.86; Co 1.57 -2.09 -8.76; Ta 6.51 -6.46 -0.06; Si 2.44 0.09 -8.85; Si -2.75 5.83 -6.66; Si 1.57 -0.55 9.14; Co 1.57 2.34 -8.85; Si -4.12 3.66 -7.52; Co -2.80 -2.09 -8.78; Si 3.06 1.60 8.81; Co -0.61 5.78 -7.53; Co -2.82 2.34 -8.85; Co -0.46 3.95 8.73; Si -1.37 -2.76 9.13; Co 0.70 1.64 9.47; Ta -4.69 5.18 6.71; Co 3.86 -0.61 8.87; Co 0.31 0.15 -9.70; Si -4.97 6.62 -5.18; Ta 4.60 -5.32 6.82; Si 2.81 -2.71 9.05; Si -0.57 -2.12 -9.62; Si -0.56 2.29 -9.72; Si -1.93 -4.33 -8.82; Si -2.80 -0.61 9.64; Co -0.42 -4.77 8.90; Si 2.46 -4.34 -8.82; Si -1.93 4.47 -8.91; Si 4.65 -5.15 -7.44; Si -2.72 3.87 9.08; Si 2.45 4.47 -8.91; Co 0.75 -2.66 9.89; Si 1.62 3.83 9.50; Co -3.62 1.69 9.66; Si 3.82 -2.11 -9.61; Co 0.31 -4.29 -9.68; Si 3.81 2.28 -9.73; Co -5.00 5.78 -7.53; Co -3.64 -2.74 9.72; Co 0.31 4.52 -9.79; Co 4.69 0.15 -9.72; Si -1.24 6.21 8.80; Co 3.82 -4.74 8.97; Co -5.01 3.86 8.82; Si -2.70 -4.88 9.44; Si 1.65 -4.93 9.72; Co -1.43 0.74 10.96; Co -1.90 -0.79 -10.97; Co 1.58 6.69 -8.81; Co 2.51 -0.79 -10.91; Si -0.57 -1.40 11.14; Co 2.91 0.70 10.91; Si -0.58 2.98 10.90; Si 1.62 1.45 -11.15; Co -2.80 6.69 -8.81; Si 1.63 -2.94 -10.95; Co -4.07 4.52 -9.78; Co 0.81 6.14 9.71; Si -2.77 1.46 -11.09; Co 4.70 -4.28 -9.67; Si -2.76 -2.95 -11.02; Co -1.86 3.59 -11.04; Si -0.56 6.63 -9.69; Co -3.59 6.05 9.44; Si 3.79 -1.42 11.07; Co -1.44 -3.72 11.11; Co 2.49 3.59 -11.08; Co 2.94 -3.64 11.12; Co -1.45 5.12 10.87; Si -5.84 6.15 8.84; Co -1.85 -5.19 -10.97; Co 2.49 -5.20 -10.98; Si -4.94 2.97 10.99; Si -0.52 -5.82 11.03; Si 1.63 5.83 -11.11; Si -4.93 6.64 -9.68; Si -2.74 5.81 -11.17; Si 3.83 -5.79 11.08; Co -5.80 5.14 10.93"}, "notes_on_the_results": {"doubts": ["r²SCAN gives CoSi moments here that are probably that functional's error, and which have moved its values at such interfaces by up to about 30%. So the other methods are the better guide.", "In r²SCAN, at the interface, the cell without the guest is magnetic, which may be an artefact."]}, "run_times": ["relaxations with the learned potential PET-MAD, which propose the guest's sites, 4 runs (128 to 204 atoms): 307 to 396 s each on 16 vCPUs (AMD EPYC).", "r²SCAN relaxation, 2 runs (128 to 129 atoms): 131 to 230 s each on 8 vCPUs (AMD EPYC).", "r²SCAN single point, with a search for lower electronic states, in the DFT code, 4 runs (128 to 205 atoms): 32 to 359 s each on one H200.", "r²SCAN single point, with a search for lower electronic states, in the DFT code (129 atoms): 1,040 s on 16 vCPUs (AMD EPYC).", "PBEsol stresses of the perfect crystal, for its lattice, in the DFT code (8 atoms): 11 s on 16 vCPUs (AMD EPYC).", "PBEsol single point, with a search for lower electronic states, in the DFT code (129 atoms): 360 s on 16 vCPUs (AMD EPYC).", "PBEsol single point, with a search for lower electronic states, in the DFT code (128 atoms): 21 s on one H200.", "RPBE stresses of the perfect crystal, for its lattice, in the DFT code (8 atoms): 11 s on 16 vCPUs (AMD EPYC).", "RPBE single point, with a search for lower electronic states, in the DFT code (129 atoms): 407 s on 16 vCPUs (AMD EPYC).", "RPBE single point, with a search for lower electronic states, in the DFT code, 7 runs (128 to 205 atoms): 24 to 101 s each on one H100.", "r²SCAN relaxation, 2 runs (204 atoms): 19 to 52 s each on one H200.", "r²SCAN relaxation, 6 runs (205 atoms): 295 to 694 s each on 16 vCPUs (AMD EPYC, Intel Xeon).", "r²SCAN relaxation, 5 runs (204 to 205 atoms): 19 to 74 s each on one H100.", "r²SCAN single point, with a search for lower electronic states, in the DFT code, 6 runs (205 atoms): 109 to 156 s each on one H100.", "r²SCAN single point, with a search for lower electronic states, in the DFT code, 2 runs (205 atoms): 2,041 to 2,538 s each on 32 vCPUs (AMD EPYC, Intel Xeon).", "PBEsol single point, with a search for lower electronic states, in the DFT code, 6 runs (204 to 205 atoms): 29 to 127 s each on one H100.", "r²SCAN relaxation, in which at least one calculation stopped for want of memory, 4 runs: 691 to 1,078 s each on 16 vCPUs (AMD EPYC, Intel Xeon, Intel Xeon 6975P-C).", "r²SCAN relaxation, 3 runs (205 atoms): 1,522 to 3,097 s each on 32 vCPUs (AMD EPYC 9755, Intel Xeon).", "r²SCAN single point, with a search for lower electronic states, in the DFT code, in which at least one calculation stopped for want of memory: 209 s on 32 vCPUs (AMD EPYC)."]}